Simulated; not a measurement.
{"material": "amorphous Nb₂O₅", "defect": "holes trapped by the film itself, singly and as a closed-shell pair", "method": "These results are calculated by density functional theory, in the hybrid HSE06 unless a key names another functional. The film is modelled by 6 periodic cells, with no surface, which were chosen from 8 for a low energy and a wide gap. First the learned potential PET-MAD-S 1.6 quenched them from the melt at about 60 K/ps, with springs to keep hot anions from pairing. r²SCAN then aged each by keeping whichever of over 100 local disturbances lowered it, and r²SCAN+rVV10 relaxed it to zero stress. Plain r²SCAN then relaxed its atoms once more. Each site is one cell, with the deepest trap that was found in it at each charge. A pair can lie elsewhere than a single carrier, or switch several bonds, so U needn't be one trap's. Our plane-wave PAW DFT code relaxed each charge at fixed volume and spin, first in r²SCAN (500 eV) from distorted starts and from the neighbouring charges' structures, and then in HSE06 (450 eV) from the best of those, at Γ. Spin–orbit coupling and zero-point motion are left out. Charged cells have Kumagai and Oba's correction, and vertical levels that of Gake et al., both in our own code, with the film's dielectric constants from perturbation theory in r²SCAN, at Γ in one to three of its cells.", "known_error": "In our tests, mostly on vacancies, H and main-group guests in oxides and nitrides, a site's thermodynamic level in HSE06 moved by 0.05 eV in VASP at the same structures (root mean square), by 0.2 in a cell four times as large, and by 0.2 with 60% more starts, which moved a mean of six sites by 0.1. Most hardly moved, and a few by 1 eV or more. Those starts moved HSE06's vertical levels by 0.4 eV, and formation energies in both HSE06 and r²SCAN by 0.2, apart from two sites in Si₃N₄. Where we compared them, HSE06's gaps of such cells lay from about 1.5 eV under measured ones (SiO₂ and AlN) to about 1 over (Nb₂O₅), so whether a level near an edge is in a real film's gap isn't settled.", "check_against_measurements": "In HSE06, eleven vertical levels in amorphous oxides were 0.9 eV from measured absorption, photoemission and detrapping energies (root mean square), which misses our bar of 0.6, though an absorption also has the attraction that these leave out. The error in a change was 1.2 eV, against 2.1 for predicting none. HSE06's thermodynamic levels in two silicate glasses failed against redox potentials in melts: under 80% of pairs were in order, and changes were worse than predicting none. A melt compensates each charge and these cells don't, and the errors follow the defect's charge, by about 1 eV for each unit.", "warnings": ["Some of these results are doubtful; see the notes after them."], "definitions": "A level is the Fermi level at which two relaxed charges are equal in energy, whatever barrier lies between them. A vertical level keeps the atoms of its first charge, and has no attraction between electron and hole. Each method's edges are its own highest filled and lowest empty levels of the same cell with nothing added. They can be tail states, and they and the film's own traps can lie on the miscoordinated atoms that a fast quench leaves. U is the level at which a charge gains an electron less that at which it loses one. A carrier counts as spread if under about half of it lies in a sphere of 15 atoms' volume. So small a cell can't hold a shallow, hydrogen-like state. A state with no unpaired electron is spin-restricted. Each method has its own state of each charge, which is the lowest that it found, except that one with a spread carrier has to be 0.7 eV lower to count. Charges that weren't tried can be lower, as the film itself can trap further carriers. A bond is any contact within 0.45 Å of the covalent radii's sum that no third atom bridges at over 80°. An atom's spin or share is that in its Voronoi cell.", "charges_tried": ["+2", "+1", "0"], "site": "2 of 6", "the_host_cells_atoms_by_number_of_bonds_in_r2scan": {"Nb": {"4": 1, "5": 5, "6": 20, "7": 4}, "O": {"2": 50, "3": 23, "4": 2}}, "structure_before_relaxing_made_from_the_r2scan_host": {"lattice_angstrom": [[11.391, -0.51, 0.042], [-0.488, 11.584, 0.526], [0.043, 0.534, 10.915]], "positions_angstrom": {"Nb1": [5.26, 10.96, 2.83], "Nb2": [8.76, 9.0, 11.28], "Nb3": [1.95, 8.01, 8.81], "Nb4": [6.69, 5.4, 1.23], "Nb5": [4.83, 7.76, 6.17], "Nb6": [0.37, 0.76, 4.22], "Nb7": [-0.12, 10.13, 8.88], "Nb8": [10.24, 8.6, 3.94], "Nb9": [6.65, 6.08, 8.39], "Nb10": [3.52, 9.68, 0.13], "Nb11": [10.43, 5.07, 1.25], "Nb12": [1.67, 3.04, 1.54], "Nb13": [6.79, 10.19, 5.58], "Nb14": [8.67, 8.37, 7.57], "Nb15": [6.38, 10.34, 8.86], "Nb16": [2.92, 10.44, 4.98], "Nb17": [6.58, 2.56, 7.84], "Nb18": [9.64, 4.57, 8.52], "Nb19": [7.45, 6.84, 4.54], "Nb20": [3.63, 2.32, 9.85], "Nb21": [2.87, 5.06, 4.37], "Nb22": [8.82, 2.01, 4.93], "Nb23": [0.56, 8.46, 0.79], "Nb24": [5.5, 2.83, 3.35], "Nb25": [8.36, 11.47, 2.32], "Nb26": [11.1, 1.34, 9.71], "Nb27": [10.67, 5.27, 5.07], "Nb28": [3.59, 5.12, 7.64], "Nb29": [3.33, 1.75, 6.16], "Nb30": [3.07, 6.44, 1.17], "O31": [2.12, 3.67, 3.23], "O32": [10.57, 5.36, 3.07], "O33": [6.5, 6.59, 6.31], "O34": [5.41, 2.52, 9.53], "O35": [3.23, 4.17, 9.18], "O36": [8.13, 2.49, 6.68], "O37": [4.93, 9.71, 1.4], "O38": [3.04, 1.72, 8.12], "O39": [1.25, 2.47, 10.36], "O40": [4.11, 1.92, 4.41], "O41": [6.8, 0.62, 8.24], "O42": [-0.38, 12.03, 8.93], "O43": [7.72, 4.2, 8.6], "O44": [3.11, 11.46, 6.59], "O45": [9.39, 8.85, 9.34], "O46": [6.4, 5.88, 10.19], "O47": [10.06, 7.05, 0.84], "O48": [3.05, 3.86, 6.32], "O49": [1.02, 10.76, 4.89], "O50": [2.6, 4.69, 0.88], "O51": [3.16, 7.76, 10.23], "O52": [10.87, 7.31, 5.12], "O53": [7.07, 10.4, 3.59], "O54": [5.46, 1.19, 2.3], "O55": [9.95, 3.49, 4.77], "O56": [3.2, 8.7, 5.53], "O57": [7.1, 2.83, 4.18], "O58": [0.13, 9.07, 2.55], "O59": [0.27, 8.11, 9.55], "O60": [9.91, 10.48, 4.14], "O61": [1.52, 9.55, 7.83], "O62": [5.31, 2.24, 6.65], "O63": [1.63, 9.46, -0.65], "O64": [8.53, 4.79, 1.21], "O65": [10.33, 0.9, 5.34], "O66": [8.23, 8.64, 5.63], "O67": [2.51, 8.48, 1.42], "O68": [8.92, 9.64, 1.8], "O69": [7.43, 10.2, 10.33], "O70": [8.78, 7.67, 3.35], "O71": [0.76, 1.55, 2.6], "O72": [7.28, 0.09, 0.97], "O73": [0.87, 6.56, 0.96], "O74": [1.09, 5.4, 5.1], "O75": [6.99, 8.11, 8.61], "O76": [4.61, 4.4, 3.96], "O77": [5.0, 10.75, 4.81], "O78": [10.25, 2.72, 8.81], "O79": [8.63, 6.44, 7.97], "O80": [8.7, 5.75, 5.27], "O81": [7.81, 10.2, 7.48], "O82": [2.1, 6.42, 7.87], "O83": [5.89, 3.76, 1.67], "O84": [7.66, 0.34, 5.22], "O85": [1.57, 1.62, 5.44], "O86": [11.38, 3.4, 1.16], "O87": [4.6, 9.93, 9.5], "O88": [5.85, 8.23, 4.63], "O89": [6.75, 5.88, 3.15], "O90": [10.29, 5.29, 10.01], "O91": [3.28, 10.69, 3.16], "O92": [3.26, 12.01, 11.03], "O93": [10.66, 4.99, 7.04], "O94": [3.22, 2.21, 0.83], "O95": [5.49, 4.56, 7.73], "O96": [4.72, 6.9, 8.0], "O97": [9.01, 1.27, 3.03], "O98": [2.77, 6.39, 3.11], "O99": [7.49, 7.8, 11.74], "O100": [4.89, 6.36, 1.27], "O101": [3.78, 6.2, 5.74], "O102": [10.0, 0.47, 0.26], "O103": [10.79, 9.83, 10.94], "O104": [10.41, 9.2, 7.25], "O105": [5.49, 9.49, 6.96]}}, "gap_in_hse06_ev": 4.24, "gap_in_r2scan_ev": 3.14, "levels": [{"charges": "+2/+1", "above_valence_edge_in_hse06_ev": 2.33, "below_conduction_edge_in_hse06_ev": 1.91, "above_valence_edge_in_r2scan_ev": 1.42}, {"charges": "+1/0", "above_valence_edge_in_hse06_ev": 1.29, "below_conduction_edge_in_hse06_ev": 2.95, "above_valence_edge_in_r2scan_ev": 0.6}, {"charges": "+2/0", "above_valence_edge_in_hse06_ev": 1.81, "below_conduction_edge_in_hse06_ev": 2.43, "above_valence_edge_in_r2scan_ev": 1.01}], "vertical_levels": [{"from_charge": "+1", "to_charge": "0", "above_valence_edge_in_hse06_ev": 3.16, "below_conduction_edge_in_hse06_ev": 1.08}], "u_by_charge_in_hse06_ev": {"+1": -1.03}, "states_in_hse06": [{"charge": "+2", "unpaired_electrons": 0, "carriers": "bound", "lowest_of_the_charges_tried_at_fermi_levels": "below 1.81 eV", "correction_included_in_hse06_ev": 0.18, "new_bonds_between_anions": ["O40–O76 at 1.45 Å"], "trapped_pairs": [{"what": "two holes, in a new bond", "mainly_on": [{"atom": "O40", "bonds": "O at 1.45, Nb at 2.04, Nb at 2.31 Å"}, {"atom": "O76", "bonds": "O at 1.45, Nb at 2.00, Nb at 2.19 Å"}]}], "unpaired_electrons_tried_in_either_method": [0], "starts": {"HSE06": 2, "r²SCAN": 12}, "largest_force_ev_per_angstrom": 0.031, "relaxed_positions_of_atoms_that_moved_over_0.15_angstrom": {"Nb4": [6.73, 5.53, 1.14], "Nb21": [2.64, 5.12, 4.47], "Nb24": [5.76, 2.88, 3.13], "Nb27": [10.46, 5.2, 5.09], "Nb29": [3.22, 1.88, 6.33], "O31": [2.01, 3.78, 3.24], "O40": [4.12, 2.54, 4.31], "O44": [3.25, 11.77, 6.24], "O52": [10.73, 7.34, 5.05], "O54": [5.5, 1.16, 2.47], "O57": [7.31, 2.86, 4.01], "O70": [8.62, 7.63, 3.35], "O74": [1.04, 5.67, 5.06], "O76": [4.47, 3.94, 4.23], "O89": [6.59, 5.79, 3.17], "O98": [2.96, 6.3, 3.12]}}, {"charge": "+1", "unpaired_electrons": 1, "carriers": "bound", "correction_included_in_hse06_ev": 0.04, "atoms_with_most_spin": [{"atom": "O40", "spin": 0.78, "bonds": "Nb at 2.03, Nb at 2.17 Å"}, {"atom": "O76", "spin": 0.21, "bonds": "Nb at 1.90, Nb at 1.95 Å"}], "other_minima": [{"uncorrected_energy_over_this_in_hse06_ev": 0.37, "unpaired_electrons": 1}, {"uncorrected_energy_over_this_in_hse06_ev": 0.46, "unpaired_electrons": 1}, {"uncorrected_energy_over_this_in_hse06_ev": 0.59, "unpaired_electrons": 1}], "unpaired_electrons_tried_in_either_method": [1], "starts": {"HSE06": 6, "r²SCAN": 8}, "largest_force_ev_per_angstrom": 0.042, "relaxed_positions_of_atoms_that_moved_over_0.15_angstrom": {"Nb24": [5.61, 2.88, 3.23], "Nb29": [3.23, 1.82, 6.31], "O40": [4.09, 2.14, 4.35], "O44": [3.22, 11.64, 6.4]}}, {"charge": "0", "unpaired_electrons": 0, "lowest_of_the_charges_tried_at_fermi_levels": "above 1.81 eV", "unpaired_electrons_tried_in_either_method": [0], "starts": {"HSE06": 2, "r²SCAN": 3}, "largest_force_ev_per_angstrom": 0.016}], "notes_on_the_results": {"warnings": ["A later check found that this learned potential's quench tends to leave Nb₂O₅ too open. We haven't tested how that affects the defects."]}}